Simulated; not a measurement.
{"property": "hyperfine couplings of a paramagnetic defect, as ESR and ENDOR would see them", "host": "wurtzite AlN", "formula": "AlN", "defect": "Zr on a site of Al next to a vacancy of Al", "symbol": "Zr_Al–v_Al", "charge": -1, "spin_S": "1/2", "method": "Every coupling is calculated by DFT, and not measured, in the plane-wave PAW program VASP 6.6.1 (a patched build), with the tensors as in Szász, Hornos, Marsman and Gali (Phys. Rev. B 88, 075202). Each is under its method's name: the screened hybrid HSE06; DD-PBE0, an unscreened hybrid with a share of 1/ε∞ = 0.236 of exact exchange (with ε∞ from r²SCAN in our DFT code); the meta-GGA r²SCAN; or the GGA PBEsol. With less exact exchange a trapped carrier tends to spread further. The cell has 160 sites, on r²SCAN's lattice from our DFT code, with the Γ point alone, a cutoff of 400 eV and the PAW files Al_GW, N and Zr_sv_GW. The starting structure and the spin came from an earlier search over sites, shapes and spins, in r²SCAN and HSE06 in our DFT code. HSE06 relaxed it at that spin, aiming at forces under 0.05 eV/Å. Each method was then made self-consistent at that one structure and spin, from HSE06's orbitals. To show the one k-point's error, which is probably smaller in the hybrids, PBEsol was also run on a 2×2×2 Monkhorst–Pack mesh. The contact term includes VASP's perturbative term for the core's polarisation at N, which VASP finds with a GGA's potential in every method. It leaves out the frozen core's polarisation at Al and Zr. The calculation is scalar-relativistic, with no spin–orbit coupling, and so has no g shift and no orbital term. It has no vibrations either. Nuclear spins, moments and abundances are from EasySpin's table, after Stone (IAEA INDC(NDS)-0658 and 0650).", "lab_check": "For nuclei other than transition-metal guests' own, the method passed its check against 73 measured couplings of 45 centres: HSE06's median error in a coupling's size was 7%, with 65 within 30%. DD-PBE0's was 7%, r²SCAN's 10% and PBEsol's 19%. HSE06's median error in 16 measured quadrupole couplings' sizes was 8%, and 58 of 71 centres had the point group of their source's model. Signs weren't checked, and many of the measured values were read from abstracts or from others' tables. Another 8 measured centres have no finished calculation.", "known_error": "In tests in HSE06 on a few centres, the largest coupling of the atom with the most spin changed by up to 7% in a cell twice as large (5 centres, in SiC, AlN, Si₃N₄ and HfO₂), by up to 3% with a higher cutoff and finer grids (9 centres), and by under 1% when relaxed further (10). In the first two of those tests, weaker couplings changed by up to 11% and 6%. All of those were at the Γ point. For five more centres in smaller cells of InGaZnO₄, In₂O₃ and ZnO, three of them at a mean-value point, the higher cutoff and finer grids changed none by over 4%. In narrower gaps the spin reaches further, and the errors are larger: for Se⁺ in Si, in PBEsol, 512 sites on a mesh changed the nearest Si's coupling by about 20%, and a weaker one by over a factor of two. Each PAW file was tested on a few small radicals or free ions, against all-electron X2C in PySCF in the same functional, with the coupling's operator by our own code. Each isotope below has VASP's error in a for the worst test with s-like spin, and for the worst with pure p or d spin, whose a comes from polarisation alone, where there was such a test. Those errors are percentages of the all-electron HSE06 value, and a positive one lies on the side away from zero. With p or d spin, much of r²SCAN's and PBEsol's difference from HSE06 in a is this error in the core's treatment, so b and the atoms' spins compare the functionals more fairly. The field gradients weren't tested in that way. Quadrupole couplings of B, Zn, Ga, Ge and In may be somewhat off. Searching 61 defects again, with three times the random moves, found a lower state at 7 of their 183 stable charges (4%).", "definitions": "Couplings are for H = S·A·I, with the state's whole spin S, and include the sign of the isotope's magnetic moment. The isotropic part a is the contact term. The axial part b is half of the dipolar principal value of largest size, so an axial tensor has a + 2b along its axis and a − b across it. At g = 2, 28.0 MHz splits a line by 1 mT. Vzz is the electric field gradient's principal value of largest size, and η is |Vxx − Vyy|/|Vzz|. In the methods other than HSE06, b and Vzz are from the principal values whose axes lie nearest to HSE06's. An atom's spin is the net spin, in electrons, of all the space that is nearer to it than to any other atom, so a vacancy's is shared among its neighbours. The parts by angular momentum are those within its PAW sphere, which misses much of a diffuse orbital and can take in some of a neighbour's. Places are in Å from the defect's middle. They and the axes are in the Cartesian frame of the primitive cell below. A small v is a vacancy.", "notes": ["The quadrupole coupling of Al may be somewhat too small, through its PAW file.", "A small a of Zr is rough, and wasn't used in finding the point group. The couplings were calculated with VASP's fine grid doubled. "], "structure_in_HSE06": {"in_words": "One Zr lies 0.41 Å from a 4-fold site of Al, with 5 N at 1.93 to 2.52 Å. A 4-fold site of Al is empty, 2.69 Å from the Zr.", "atoms_as_element_x_y_z_spin": ["Zr -0.74 0.43 1.04 0.00", "N 0.92 -0.56 1.07 0.01", "N -1.00 0.57 -1.46 0.01", "N 2.43 0.55 -1.66 0.03", "N -2.54 -0.56 0.80 0.00", "N -0.79 2.49 0.80 0.00", "N 0.74 -2.49 -1.70 0.84", "N -0.83 0.48 3.30 0.00"]}, "spin_on_all_atoms_by_element": {"HSE06": {"Al": 0.01, "N": 0.99, "Zr": 0.0}, "DD-PBE0": {"Al": 0.01, "N": 0.99, "Zr": 0.0}, "r²SCAN": {"Al": 0.01, "N": 0.99, "Zr": 0.0}, "PBEsol": {"Al": 0.03, "N": 0.97, "Zr": 0.0}, "PBEsol on the mesh": {"Al": 0.03, "N": 0.97, "Zr": 0.0}}, "isotopes": {"⁹¹Zr": {"I": "5/2", "γ/2π_MHz/T": -3.975, "Q_barn": -0.176, "natural_abundance_percent": 11.22, "tests_on_radicals": {"with pure d spin": {"all_electron_a_in_HSE06_MHz": 241, "VASP's_error_percent": {"HSE06": 16, "r²SCAN": 58}}, "with s-like spin": {"all_electron_a_in_HSE06_MHz": -255, "VASP's_error_percent": {"HSE06": -12, "r²SCAN": -9, "PBEsol": -10}}, "VASP's_error_in_b_in_HSE06_percent": 0}}, "¹⁴N": {"I": "1", "γ/2π_MHz/T": 3.078, "Q_barn": 0.02044, "natural_abundance_percent": 99.632, "tests_on_radicals": {"with s-like spin": {"all_electron_a_in_HSE06_MHz": 127, "VASP's_error_percent": {"HSE06": 2, "r²SCAN": 13, "PBEsol": 5}}, "with pure p spin": {"all_electron_a_in_HSE06_MHz": 26.2, "VASP's_error_percent": {"HSE06": 6, "r²SCAN": 67, "PBEsol": 22}}, "VASP's_error_in_b_in_HSE06_percent": 3}}, "²⁷Al": {"I": "5/2", "γ/2π_MHz/T": 11.103, "Q_barn": 0.1466, "natural_abundance_percent": 100.0, "tests_on_radicals": {"with s-like spin": {"all_electron_a_in_HSE06_MHz": 640, "VASP's_error_percent": {"HSE06": -1, "r²SCAN": -5, "PBEsol": 0}}, "with pure p spin": {"all_electron_a_in_HSE06_MHz": -118, "VASP's_error_percent": {"HSE06": 4, "r²SCAN": 11, "PBEsol": -4}}, "VASP's_error_in_b_in_HSE06_percent": 0}}}, "about_the_shells": "No symmetry was imposed on the runs. The approximate point group has those of the crystal's operations that keep the nearby atoms within 0.07 Å (0.2 Å in a flexible network, if its bonds match), and the main spins and their couplings within 15%, in HSE06 or on a mesh if one was run. Spins and tensors are averaged over it, since the supercell and its k-point often have less symmetry than the defect. Where they split like nuclei by more than that, the group found is too low. A shell is the nuclei of one element that lie about as far from the defect's middle and whose principal values match within about 5% of the largest, by symmetry or by chance. Its values are their mean, and its place, neighbours and axis are those of one of them. Only the defect's own atoms, those with the most spin and the most strongly coupled are given, and none that lies nearly as close to the defect's image in the next cell. The values are for one frozen structure, whose spin can be gathered on fewer atoms than ESR finds. A real centre that hops or tunnels between like distortions shows their average, and one on another of the host's sites may differ.", "approximate_point_group": "C1", "shells": [{"nucleus": "⁹¹Zr", "count": 1, "role": "the defect's own", "place_Å": "-0.74 0.43 1.04", "from_the_nearest_atom_with_the_most_spin_Å": 4.27, "neighbours": "5 N at 1.93 to 2.52 Å", "spin_on_each_atom": {"HSE06": 0.001, "DD-PBE0": 0.001, "r²SCAN": 0.001, "PBEsol": 0.0, "PBEsol on the mesh": 0.0}, "isotropic_a_MHz": {"HSE06": 0.18, "DD-PBE0": 0.16, "r²SCAN": 0.0, "PBEsol": 0.14, "PBEsol on the mesh": 0.02}, "axial_b_MHz": {"HSE06": -0.14, "DD-PBE0": -0.15, "r²SCAN": -0.15, "PBEsol": -0.12, "PBEsol on the mesh": -0.15}, "principal_values_in_HSE06_MHz": [0.44, 0.2, -0.11], "quadrupole_coupling_eQVzz/h_MHz": {"HSE06": -40.1, "DD-PBE0": -40.1, "r²SCAN": -39.4, "PBEsol": -41.0, "PBEsol on the mesh": -41.4}, "η_in_HSE06": 0.95}, {"nucleus": "¹⁴N", "count": 1, "role": "the one with the most spin in HSE06", "place_Å": "0.74 -2.49 -1.70", "neighbours": "3 Al at 1.87 to 1.89 Å", "spin_on_each_atom": {"HSE06": 0.837, "DD-PBE0": 0.834, "r²SCAN": 0.782, "PBEsol": 0.632, "PBEsol on the mesh": 0.636}, "spin_in_its_sphere_in_HSE06": {"s": 0.021, "p": 0.522}, "isotropic_a_MHz": {"HSE06": 29.0, "DD-PBE0": 28.3, "r²SCAN": 49.8, "PBEsol": 18.3, "PBEsol on the mesh": 18.6}, "core's_part_of_a_in_HSE06_MHz": -37.4, "axial_b_MHz": {"HSE06": 37.8, "DD-PBE0": 37.7, "r²SCAN": 36.0, "PBEsol": 28.3, "PBEsol on the mesh": 28.5}, "principal_values_in_HSE06_MHz": [105, -8.85, -8.73], "axis_of_b_in_HSE06": "0.01 0.95 0.32", "quadrupole_coupling_eQVzz/h_MHz": {"HSE06": 5.54, "DD-PBE0": 5.53, "r²SCAN": 5.15, "PBEsol": 3.95, "PBEsol on the mesh": 3.97}, "η_in_HSE06": 0.03}, {"nucleus": "²⁷Al", "count": 1, "place_Å": "-0.87 -3.13 -1.01", "from_the_nearest_atom_with_the_most_spin_Å": 1.87, "neighbours": "4 N at 1.87 to 1.89 Å", "spin_on_each_atom": {"HSE06": 0.002, "DD-PBE0": 0.002, "r²SCAN": -0.001, "PBEsol": 0.004, "PBEsol on the mesh": 0.003}, "spin_in_its_sphere_in_HSE06": {"s": -0.003, "p": -0.005, "d": 0.005}, "isotropic_a_MHz": {"HSE06": -29.5, "DD-PBE0": -29.3, "r²SCAN": -29.3, "PBEsol": -21.5, "PBEsol on the mesh": -21.6}, "axial_b_MHz": {"HSE06": 1.33, "DD-PBE0": 1.33, "r²SCAN": 1.1, "PBEsol": 1.16, "PBEsol on the mesh": 1.14}, "principal_values_in_HSE06_MHz": [-31.2, -30.5, -26.9], "axis_of_b_in_HSE06": "0.89 0.03 -0.46", "quadrupole_coupling_eQVzz/h_MHz": {"HSE06": -3.24, "DD-PBE0": -3.24, "r²SCAN": -3.24, "PBEsol": -3.55, "PBEsol on the mesh": -3.42}, "η_in_HSE06": 0.95}, {"nucleus": "²⁷Al", "count": 1, "place_Å": "2.35 -3.13 -1.00", "from_the_nearest_atom_with_the_most_spin_Å": 1.87, "neighbours": "4 N at 1.87 to 1.90 Å", "spin_on_each_atom": {"HSE06": 0.0, "DD-PBE0": 0.0, "r²SCAN": -0.003, "PBEsol": 0.001, "PBEsol on the mesh": 0.001}, "spin_in_its_sphere_in_HSE06": {"s": -0.003, "p": -0.005, "d": 0.004}, "isotropic_a_MHz": {"HSE06": -29.6, "DD-PBE0": -29.4, "r²SCAN": -29.5, "PBEsol": -22.1, "PBEsol on the mesh": -22.2}, "axial_b_MHz": {"HSE06": 1.09, "DD-PBE0": 1.09, "r²SCAN": 0.79, "PBEsol": 0.76, "PBEsol on the mesh": 0.79}, "principal_values_in_HSE06_MHz": [-30.9, -30.4, -27.4], "axis_of_b_in_HSE06": "0.88 -0.05 0.48", "quadrupole_coupling_eQVzz/h_MHz": {"HSE06": 3.88, "DD-PBE0": 3.88, "r²SCAN": 3.68, "PBEsol": 3.7, "PBEsol on the mesh": 3.64}, "η_in_HSE06": 0.9}, {"nucleus": "²⁷Al", "count": 1, "place_Å": "0.74 -2.21 -3.57", "from_the_nearest_atom_with_the_most_spin_Å": 1.89, "neighbours": "4 N at 1.86 to 1.89 Å", "spin_on_each_atom": {"HSE06": 0.003, "DD-PBE0": 0.003, "r²SCAN": 0.0, "PBEsol": 0.004, "PBEsol on the mesh": 0.004}, "spin_in_its_sphere_in_HSE06": {"s": -0.003, "p": -0.005, "d": 0.005}, "isotropic_a_MHz": {"HSE06": -25.8, "DD-PBE0": -25.6, "r²SCAN": -25.6, "PBEsol": -18.9, "PBEsol on the mesh": -19.2}, "axial_b_MHz": {"HSE06": 1.24, "DD-PBE0": 1.23, "r²SCAN": 0.99, "PBEsol": 0.88, "PBEsol on the mesh": 0.9}, "principal_values_in_HSE06_MHz": [-27.3, -26.8, -23.3], "axis_of_b_in_HSE06": "-0.01 -0.54 0.84", "quadrupole_coupling_eQVzz/h_MHz": {"HSE06": -4.37, "DD-PBE0": -4.38, "r²SCAN": -4.15, "PBEsol": -4.03, "PBEsol on the mesh": -4.04}, "η_in_HSE06": 0.98}, {"nucleus": "¹⁴N", "count": 1, "place_Å": "-0.83 -4.92 -1.63", "from_the_nearest_atom_with_the_most_spin_Å": 2.89, "neighbours": "4 Al at 1.89 to 1.90 Å", "spin_on_each_atom": {"HSE06": 0.035, "DD-PBE0": 0.035, "r²SCAN": 0.037, "PBEsol": 0.04, "PBEsol on the mesh": 0.04}, "spin_in_its_sphere_in_HSE06": {"s": 0.002, "p": 0.025}, "isotropic_a_MHz": {"HSE06": 4.37, "DD-PBE0": 4.33, "r²SCAN": 5.12, "PBEsol": 3.39, "PBEsol on the mesh": 3.41}, "core's_part_of_a_in_HSE06_MHz": -1.83, "axial_b_MHz": {"HSE06": 2.03, "DD-PBE0": 2.04, "r²SCAN": 2.2, "PBEsol": 2.16, "PBEsol on the mesh": 2.16}, "principal_values_in_HSE06_MHz": [8.43, 2.34, 2.34], "axis_of_b_in_HSE06": "0.56 0.83 -0.03", "quadrupole_coupling_eQVzz/h_MHz": {"HSE06": -0.05, "DD-PBE0": -0.05, "r²SCAN": -0.05, "PBEsol": -0.04, "PBEsol on the mesh": -0.04}}, {"nucleus": "¹⁴N", "count": 1, "place_Å": "2.30 -4.92 -1.63", "from_the_nearest_atom_with_the_most_spin_Å": 2.89, "neighbours": "4 Al at 1.89 to 1.90 Å", "spin_on_each_atom": {"HSE06": 0.033, "DD-PBE0": 0.034, "r²SCAN": 0.035, "PBEsol": 0.037, "PBEsol on the mesh": 0.036}, "spin_in_its_sphere_in_HSE06": {"s": 0.002, "p": 0.024}, "isotropic_a_MHz": {"HSE06": 4.14, "DD-PBE0": 4.1, "r²SCAN": 4.68, "PBEsol": 2.83, "PBEsol on the mesh": 2.89}, "core's_part_of_a_in_HSE06_MHz": -1.78, "axial_b_MHz": {"HSE06": 1.97, "DD-PBE0": 1.99, "r²SCAN": 2.11, "PBEsol": 2.02, "PBEsol on the mesh": 1.98}, "principal_values_in_HSE06_MHz": [8.09, 2.17, 2.17], "axis_of_b_in_HSE06": "-0.55 0.84 -0.02", "quadrupole_coupling_eQVzz/h_MHz": {"HSE06": -0.04, "DD-PBE0": -0.04, "r²SCAN": -0.04, "PBEsol": -0.05, "PBEsol on the mesh": -0.01}}, {"nucleus": "²⁷Al", "count": 1, "place_Å": "-2.39 -5.81 -1.05", "from_the_nearest_atom_with_the_most_spin_Å": 4.6, "neighbours": "4 N at 1.88 to 1.90 Å", "spin_on_each_atom": {"HSE06": 0.004, "DD-PBE0": 0.004, "r²SCAN": 0.004, "PBEsol": 0.004, "PBEsol on the mesh": 0.004}, "spin_in_its_sphere_in_HSE06": {"s": 0.001, "p": 0.002, "d": 0.001}, "isotropic_a_MHz": {"HSE06": 5.4, "DD-PBE0": 5.55, "r²SCAN": 6.19, "PBEsol": 5.93, "PBEsol on the mesh": 5.78}, "axial_b_MHz": {"HSE06": 1.11, "DD-PBE0": 1.12, "r²SCAN": 1.2, "PBEsol": 1.23, "PBEsol on the mesh": 1.2}, "principal_values_in_HSE06_MHz": [7.62, 4.3, 4.28], "axis_of_b_in_HSE06": "0.82 0.46 -0.33", "quadrupole_coupling_eQVzz/h_MHz": {"HSE06": 2.28, "DD-PBE0": 2.28, "r²SCAN": 2.24, "PBEsol": 2.23, "PBEsol on the mesh": 2.2}, "η_in_HSE06": 0.26}], "agreement_between_methods": {"about": "Each is against HSE06. The overlap is 1 − Σ|s − s′|/Σ(|s| + |s′|) over all atoms, and is 1 where their spins are the same. The counts and the mean are over the shells above that have a principal value of 5 MHz or more in HSE06, and the mean is of the changes' sizes, in the principal value whose axis lies nearest to that of HSE06's largest. DD-PBE0 has nearly HSE06's share of exact exchange in this host, so their agreement is little test.", "DD-PBE0": {"overlap_of_the_atoms'_spins": 1.0, "shells_with_the_same_sign_of_a": "7 of 7", "same_strongest_shell": true, "mean_change_in_the_largest_principal_value_percent": 1}, "r²SCAN": {"overlap_of_the_atoms'_spins": 0.94, "shells_with_the_same_sign_of_a": "7 of 7", "same_strongest_shell": true, "mean_change_in_the_largest_principal_value_percent": 8}, "PBEsol": {"overlap_of_the_atoms'_spins": 0.79, "shells_with_the_same_sign_of_a": "7 of 7", "same_strongest_shell": true, "mean_change_in_the_largest_principal_value_percent": 20}}, "host_crystal": {"space_group": "P6_3mc", "primitive_cell_Å": ["3.1071 0.0000 0.0000", "-1.5536 2.6908 0.0000", "0.0000 0.0000 4.9789"], "supercell_matrix": [[-4, 0, 0], [1, -2, 2], [2, 5, 0]], "nearest_image_Å": 12.4}, "run_times": ["a rough start in PBEsol or PBEsol+U, an HSE06 relaxation, and the couplings in HSE06 and then in the three other methods, and in PBEsol on a mesh, in VASP (159 atoms): 4,716 s on 16 vCPUs (Intel Xeon)."]}